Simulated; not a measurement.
{"formula": "Sc3Mg", "space_group": "P6_3/mmc", "property": "relaxed structure and formation energy", "method": {"name": "r²SCAN", "program": "dft", "known_error": "On alloys and other crystals with few anions or none in our tests, it missed measured formation enthalpies by 0.05 eV per atom and volumes by 1.5% on average. Its competing phases and elements may have used any of our builds. Put on one zero, their energies agreed within 0.13 meV per atom in nine of ten, but about one magnetic run in fifty ended in another state."}, "notes": ["A learned potential took the relaxation's first steps, and DFT finished it. No distortion of lower symmetry was looked for, except any that an order of spins or orbitals brings, so the crystal may be unstable against one.", "The hull is built from a list of measured and predicted phases of these elements, in the same method. Most of those were relaxed by a learned potential and then loosely by DFT, which in a few left the potential's cell as it was.", "In our tests the cohesive energies of 22 transition metals missed by 0.4 eV per atom on average, and a compound carries its elements' errors in proportion.", "The states at the Fermi level are averaged over about 0.1 eV.", "The formation energy is relative to hcp Sc (ferromagnetic in r²SCAN, unlike the real metal; the moments lower that metal by about 40 meV per Sc atom) and hcp Mg.", "r²SCAN can give a metal moments that are too large, or that the real one lacks, and can choose the wrong order."], "caution": "Some of these results are doubtful; see the notes after them.", "structure": {"cell": {"a": 6.49, "c": 5.324}, "sites": [["Sc", "6h", 0.8325, 0.665, 0.25], ["Mg", "2c", "1/3", "2/3", 0.25]], "relaxed_in": "r²SCAN", "before_relaxation": {"source": "a calculated one from the Alexandria database", "space_group": "P6_3/mmc", "cell": {"a": 6.495, "c": 5.261}, "sites": [["Sc", "6h", 0.8328, 0.6656, 0.25], ["Mg", "2c", "1/3", "2/3", 0.25]]}}, "values": {"formation_energy_eV_per_atom": 0.013, "energy_above_hull_meV_per_atom": 34, "cohesive_energy_eV_per_atom": 3.44, "band_gap_eV": 0.0, "states_at_fermi_level_per_eV_per_atom": 1.21, "unenhanced_sommerfeld_coefficient_mJ_per_K2_per_mol_of_atoms": 2.86, "density_g_per_cm3": 2.72, "volume_Å3_per_atom": 24.27, "magnetic_order": "ferromagnetic", "kind_of_order_is_decided_in_this_method": false, "net_moment_μB_per_formula_unit": 1.77, "dimensions_of_bonding": 3, "is_polar": false, "nearest_neighbours_Å": {"Sc–Sc": 3.23, "Sc–Mg": 3.24}, "neighbours": {"Sc": "8 Sc (2 at 3.23 and 6 at 3.26 Å) and 4 Mg (2 at 3.24 and 2 at 3.25 Å) [anticuboctahedron]", "Mg": "12 Sc (6 at 3.24 and 6 at 3.25 Å) [anticuboctahedron]"}, "lowest_mixture_of_other_formulas": [{"formula": "Sc4Mg3", "space_group": "I4/mmm", "share_of_atoms": 0.583, "formation_energy_eV_per_atom": -0.036, "structure_is_from": "Alexandria"}, {"formula": "Sc", "share_of_atoms": 0.417}], "energy_above_that_mixture_meV_per_atom": 34}, "notes_on_the_results": {"notes": ["Another structure of this formula, one from Alexandria in space group P4/mmm, lies 11 meV per atom below the crystal. That structure has a formation energy of 0.002 eV per atom and 24.5 Å³ per atom, and is listed with 4 atoms in its primitive cell. On its own mesh of k-points, that structure's gap is zero in r²SCAN.", "The magnetic order is undecided, since the lowest states are too close to rank with confidence."]}, "run_times": {"relaxation_and_ground_state": ["The learned potential PET-MAD, first guess at the structure, which DFT may not use (8 atoms): 12 s on 4 vCPUs (AMD EPYC).", "r²SCAN single point, 11 runs (8 atoms): from 6 s (252 k-points, light settings) to 37 s (252 k-points, spin-polarised, light settings) on 4 vCPUs, summing to 4.4 min.", "r²SCAN single point, 5 runs (spin-polarised): from 15 s (16 atoms, 144 k-points, light settings) to 50 s (16 atoms, 320 k-points) on 16 vCPUs (Intel Xeon), summing to 2.2 min.", "r²SCAN relaxation, 2 runs (spin-polarised): 22 s (8 atoms, 252 k-points, 5 steps) and 23 s (16 atoms, 108 k-points, 4 steps) on 16 vCPUs (Intel Xeon).", "r²SCAN single point with band energies (8 atoms, 640 k-points, bands at 116 k-points, spin-polarised): 19 s on 16 vCPUs (Intel Xeon).", "Together these used 71 vCPU-minutes."]}}